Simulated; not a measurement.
{"formula": "PSe", "space_group": "C2/m", "property": "band gap", "method": {"name": "HSE06, without phonons or spin–orbit coupling, but for the values that name the coupling", "program": "dft", "known_error": "In our tests on 150 semiconductors to which it gave 1 to 4 eV, HSE06 missed the measured gap by 0.3 eV on average, and was up to about 1 eV too narrow in ionic ones."}, "notes": ["HSE06's band edges were sought on its k-mesh, at points where the ground state's bands lie at or near their edges, and where its own levels pointed to a narrower gap. So a place that symmetry doesn't fix is usually taken from those bands, and is only rough.", "Coordinates of k are in the reciprocal axes of the conventional cell."], "caution": "The crystal's structure or ground state is in some doubt; see the notes after the results.", "values": {"band_gap_eV": 1.4, "gap_type": "indirect", "valence_top_at": "near k = (0, 0.1, 0.5)", "conduction_bottom_at": "near k = (0.67, 0, 0.24)", "least_direct_gap_eV": 1.6, "least_direct_gap_at": "zone-boundary point k = (0, 0, 0.5)", "band_gap_with_spin_orbit_eV": 1.4}, "structure": {"cell": {"a": 12.809, "b": 3.363, "c": 4.736, "beta": 99.93}, "sites": [["P", "4i", 0.078, 0, 0.4264], ["Se", "4i", 0.3535, 0, 0.2607]], "relaxed_in": "r²SCAN+rVV10", "starting_structure": "a calculated one from the Alexandria database"}, "ground_state": {"method": "r²SCAN+rVV10", "program": "dft", "energy_above_hull_meV_per_atom": 61, "band_gap_eV": 0.84, "magnetic_order": "none"}, "notes_on_the_results": {"notes": ["Spin–orbit coupling doesn't change the gap in r²SCAN on this structure, and so is taken not to change HSE06's.", "The remaining notes are on the crystal's structure and ground state.", "The crystal lies 61 meV per atom above another structure of this formula, one from the Materials Project in space group P2_1/c."]}, "run_times": {"this_property": ["HSE06 single point with band energies (4 atoms, 162 k-points, bands at 8 k-points): 10 s on 16 vCPUs (Intel Xeon).", "r²SCAN single point, 2 runs (4 atoms): 6 s (100 k-points) and 9 s (405 k-points) on 4 vCPUs (Intel Xeon).", "r²SCAN single point with band energies, 3 runs (4 atoms, 240 k-points): from 8 s (bands at 54 k-points) to 23 s (bands at 343 k-points) on 4 vCPUs (Intel Xeon), summing to 43 s.", "r²SCAN+SOC single point with band energies (4 atoms, 162 k-points, with a search for the band edges over many further k-points): 11 s on 16 vCPUs (Intel Xeon).", "Together these used 9.5 vCPU-minutes.", "Of these, the runs added for a study of the band edges with spin–orbit coupling (methods run: r²SCAN, r²SCAN+SOC) used 6.8 vCPU-minutes.", "A calculation may also rest on runs that weren't added for it."]}}